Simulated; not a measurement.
{"formula": "HfZrCo2Ir2Zn2", "space_group": "P-4m2", "property": "orbital make-up of the electronic states", "method": {"name": "r²SCAN, with Löwdin's projections of the states", "program": "our DFT code", "known_error": "In our tests on 61 crystals, our DFT code and VASP agreed within 0.05 eV on a centre and 1 point on a share nine times in ten, but another choice of orbitals often changes a share by 10 to 60% of itself, and typically moves a centre by 0.1 eV, or by 0.3 for an early metal's d and 0.7 for a metal's p."}, "notes": ["Our DFT code projects the states on free atoms' orbitals, made orthogonal by Löwdin's method, and our own script averages over energy, so counts and shares are approximate.", "A shell's centre is the mean energy of the middle 80% of its filled states, over all its element's atoms, and its marks are the means around their 10% and 90% points. Its count includes its share of the bonds, so a formally empty shell has one too.", "In our tests against measurement (in arXiv:1505.05245 and arXiv:2007.11150), r²SCAN put the d states of Zn and Cd 1.6 to 3.2 eV too high.", "Energies are from the Fermi level, and states are counted down to −12 eV, or −17 for Hf 5d, Zr 4d and Zn 3d. A shell may have gaps between its marks, so its centre is a mean and needn't be a level. Weight in a distant band can pull a mark far out, and the centre too.", "Densities of states are of both spins, and are converged to about 5%, except beside narrow peaks and in dips. Those at the Fermi level are averaged over about 0.1 eV, so beside a steep edge they take in its tail.", "The rest of the states lies in shells that aren't named, such as most elements' outer s, or in no orbital, as between the atoms. Most metals' empty p shells aren't projected on, so their neighbours' counts and shares take in part of that weight.", "These states are calculated without spin–orbit coupling, which would split Hf 5d and Ir 5d.", "The remaining notes are on the crystal's structure and ground state.", "r²SCAN puts the magnetic metals Cr, Fe and Co too low in energy beside many of their compounds, so one that has been made can seem unstable, most of all where that element is among its competing phases.", "r²SCAN can give a metal moments that are too large, or that the real one lacks, and can choose the wrong order."], "values": {"filled_shells": {"Hf 5d": {"electrons_per_atom": 3.3, "centre_eV": -2.85, "lower_mark_eV": -5.7, "upper_mark_eV": -0.6}, "Zr 4d": {"electrons_per_atom": 3.3, "centre_eV": -2.75, "lower_mark_eV": -5.5, "upper_mark_eV": -0.6}, "Co 3d": {"electrons_per_atom": 7.9, "centre_eV": -1.74, "lower_mark_eV": -3.4, "upper_mark_eV": -0.7}, "Ir 5d": {"electrons_per_atom": 8.2, "centre_eV": -2.85, "lower_mark_eV": -4.8, "upper_mark_eV": -1.2}, "Zn 3d": {"electrons_per_atom": 9.9, "centre_eV": -6.96, "lower_mark_eV": -7.1, "upper_mark_eV": -6.4}}, "states_at_the_fermi_level_per_eV_per_atom": 0.34, "mean_states_per_eV_per_atom_in_ranges_from_the_fermi_level": {"−1.5 to 0 eV": 1.01, "−0.3 to 0 eV": 0.36, "0 to 0.3 eV": 0.3, "0 to 1.5 eV": 0.36}, "shares_at_the_fermi_level_percent": {"Co 3d": 27, "Ir 5d": 16, "Hf 5d": 12, "Zr 4d": 12, "Zn 3d": 1, "the rest": 32}, "states_at_the_fermi_level_per_eV_per_atom_of_its_element": {"Hf 5d": 0.34, "Zr 4d": 0.33, "Co 3d": 0.36, "Ir 5d": 0.22, "Zn 3d": 0.01}}, "structure": {"cell": {"a": 4.402, "c": 6.12}, "sites": [["Hf", "1a", 0, 0, 0], ["Zr", "1c", 0.5, 0.5, 0.5], ["Co", "2g", 0, 0.5, 0.2481], ["Ir", "2g", 0, 0.5, 0.7521], ["Zn", "1b", 0.5, 0.5, 0], ["Zn", "1d", 0, 0, 0.5]], "relaxed_in": "r²SCAN", "starting_structure": "a calculated one from the Open Quantum Materials Database"}, "ground_state": {"method": "r²SCAN", "program": "our DFT code", "energy_above_hull_meV_per_atom": 104, "magnetic_order": "antiferromagnetic"}, "notes_on_the_results": {"notes": ["Within 1.5 eV of the Fermi level the density of states, per eV and atom and averaged over about 0.1 eV, is highest (1.78) at −0.95 eV. Within 1.5 eV of the Fermi level it is lowest (0.26) at +0.35 eV."]}, "run_times": {"this_property": ["Our DFT code, r²SCAN single point with density of states (16 atoms, 7×7×7 k-mesh, 12×12×12 k-mesh for the density of states, spin-polarised): 2.3 min on 16 vCPUs (AMD EPYC)."]}}